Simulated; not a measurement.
{"subject": "A substitution in water: the Si–O bond of CC[O:2][Si:1](C)(C)C, attacked in water by water, with 3 further water molecules", "context": "The etchant is met in rinses and every aqueous bath. Clusters and etchants are crossed systematically, so this needn't be a workable etch, and one step's rate isn't a film's etch rate.", "cluster_smiles": "CC[O:2][Si:1](C)(C)C", "etchant_smiles": "[OH2:3]", "numbered_atoms": "1 is the centre, 2 leaves it, and 3 or an atom like it attacks. Protons on N, O, S and halogens are free to move, so the names are of the starting forms.", "total_charge": 0, "method": {"search": "A learned potential (OrbMol-v2), with a correction for the solvent that we fitted to DFT, searched at random for the complexes, intermediates and saddles, with protons passing directly or by way of the other molecules. It kept only paths on which the named etchant breaks the named bond, though a water may bind the centre too, and which leave the cluster's other bonds whole. So an attack by another of the molecules, on another bond or on a capping group may be faster. Most of that search ran on a quicker network that we taught to copy the potential, which then refined the lowest. All structures are closed shells, so no path by way of radicals, or of the solid's own electrons and holes, was searched.", "structures_and_vibrations": "B3LYP-D4 in PySCF, in a C-PCM continuum of water with SMD's radii (but at least 2 Å for metals), then converged the lowest candidates, followed each saddle downhill to both its ends by relaxations in short steps, and gave the vibrations, by differences of its forces. Its basis is def2-SVP on H to F, and def2-TZVP on heavier atoms without the main groups' f functions, with diffuse functions on N, chalcogens and halogens. Every structure, vibration and energy here is from DFT or beyond. ", "energies": "Final energies are single points by PySCF, in the def2-TZVPD basis with density fitting, in SMD's continuum of water at 25 °C, with SMD18's radii for Br and I and at least 2 Å for each metal. Elements past Kr have def2's scalar-relativistic core potentials, and there is no other relativity, no spin–orbit coupling and no counterpoise correction. The second continuum is C-PCM, with 1.2 times the van der Waals radii (1.32 Å for H, and at least 2.4 Å for metals) and no surface tensions. The values in a vacuum are on the same structures. There most ions with two or more negative charges don't bind their last electrons, which only the basis holds in. CCSD(T) is a composite estimate of its basis limit in a vacuum, with ωB97M-V's solvation energy added: Hartree–Fock in quadruple zeta, MP2's correlation extrapolated from triple and quadruple zeta (both by PySCF), and Psi4's DLPNO-CCSD(T) less its local MP2 in triple zeta, with its normal cut-offs, but for a tight one on pairs and looser ones on triples. The bases are jun-cc-pV(n+d)Z for H, B to F and Al to Cl, cc-pwCVnZ for the d block, and aug-cc-pwCVnZ less its highest diffuse shell for the heavier p block, with core potentials from Cu on. The d block's outer cores and the heavier p block's d shells are correlated, and other cores are frozen. On 14 small reactions of ours, the local approximation was 0.014 eV (0.6% of their mean size) from canonical CCSD(T) on average, and at most 0.04 eV (3%), and bound every complex a little too weakly.", "charges_and_bond_orders": "Charges, Wiberg's bond orders (both in intrinsic atomic orbitals) and frontier levels are ωB97M-V's in SMD. Atoms are numbered by their lines in that point's own structure, and angles are in degrees.", "free_energies": "A free energy adds to each method's energy the zero-point and thermal terms of a rigid rotor and harmonic oscillator, with Grimme's free-rotor entropy for soft modes, at 1 mol/L. Each state is the lowest arrangement that was found for it, with no symmetry number or entropy of conformers, so values are for one bond. Changes of conformer and of hydrogen bonds, the moves of protons away from an intermediate's centre or within the reactants' and products' complexes, and a metal's uptake of water are all taken to be fast.", "barriers_and_rates": "The barrier is the largest rise in free energy along the path, from the separate reactants, their complex, or any intermediate that is reached before that rise's top. B3LYP-D4, with estimated thermal terms, judges which minima off the path are so reached. But where such a minimum seemed deep enough to raise the barrier, and its way in lay within about 30 kJ/mol of that top, ωB97M-V at 25 °C settles it for all methods. Every method's barrier is along the path that is lowest by ωB97M-V, which needn't be its own lowest. Rates are Eyring's, with no tunnelling or recrossing. The continuum is that of pure water at 25 °C at every temperature, which is a rough stand-in for a hot or concentrated bath, and its own entropy is counted in the energy. Bringing molecules together costs a gas's entropy here, so a barrier from the separate reactants probably grows too fast with temperature, by roughly 15 kJ/mol in 100 K, and these rates give no reliable activation energy."}, "known_errors": "These calculations missed their check against measurements, in every method. On 31 measured rates of molecules in water, ωB97M-V's barriers are 13 kJ/mol (17%) off on average, which is over a hundredfold in rate. It orders 49 of 53 clearly different pairs of molecules' rates rightly, but its differences are about as far off as the measured ones are large. Against 19 etch rates of Si, Ge and their compounds, each taken as one site's barrier, it's 27 kJ/mol (30%) off, and orders only 16 of 21 clear pairs rightly, so it doesn't predict selectivities. Its 22 activation energies are 30 kJ/mol (51%) too low on average. No molecule tested an oxidation, fluoride's attack on Si, or any bond of Si or Ge but Si–O, and nothing tested HfO₂, ZrO₂, a low-k film or any III–V compound but AlN. For Si–O bonds, ωB97M-V's barriers are 13 kJ/mol (19%) too high on average for four methylsiloxanes with H₃O⁺ and OH⁻, but 30 (30%) too low against six etch rates of silica. In our own tests, three new searches in place of the one, with an earlier and less thorough way of following them up, moved 102 barriers by 4 kJ/mol (6%) on average, 13 of them by over 10, and by at most 26. Converging and vibrating the structures again in a triple-zeta basis on every atom moved 21 smaller cases' barriers by 1.2 kJ/mol (1.4%) on average, and by at most 4. The forces leave out the grid's response. Adding it, on a finer grid, moved 34 structures' free energies by 0.3 kJ/mol on average (0.4% of a typical barrier), and by at most 3.", "separate_reactants": {"about": "The zero of every level is the cluster alone at 1 mol/L, and the etchant together with its waters at 13.8 mol/L, which is pure water's 55.3 shared among such clusters, each in the continuum.", "cluster": {"centre": "Si4", "centre's_charge": 1.59, "centre's_neighbours": [{"atoms": "Si4–O3", "group": "O(C), which leaves", "length_ang": 1.677, "bond_order": 0.72, "charge": -0.76, "hydrogen_bonds_accepted": 0}, {"atoms": "Si4–C5", "group": "CH₃", "length_ang": 1.868, "bond_order": 0.82, "charge": -0.92, "angle_from_the_leaving_atom": 110}, {"atoms": "Si4–C6", "group": "CH₃", "length_ang": 1.862, "bond_order": 0.84, "charge": -0.9, "angle_from_the_leaving_atom": 105}, {"atoms": "Si4–C7", "group": "CH₃", "length_ang": 1.868, "bond_order": 0.82, "charge": -0.92, "angle_from_the_leaving_atom": 109}], "highest_filled_eV": -9.865, "lowest_empty_eV": 1.121}, "etchant_with_its_waters": {"molecules": "4 H₂O", "highest_filled_eV": -11.552}}, "mechanism": "direct: no adduct of the new group was found to lie on the path", "lowest_path_found": [{"point": "the reactants' complex", "molecules": "SiC₅H₁₄O + 4 H₂O", "free_energy_at_25_C_kJ_per_mol": {"ωB97M-V": 18.8, "PBE0-D3(BJ)": 18.9, "r²SCAN-D4": 16.1, "LC-ωPBE-D3(BJ)": 20.4, "CCSD(T)": 22.1, "ωB97M-V in C-PCM": 26.4}, "energy_without_thermal_terms_by_ωB97M-V_kJ_per_mol": -33.1, "centre": "Si4", "centre's_charge": 1.56, "centre's_neighbours": [{"atoms": "Si4–O3", "group": "O(C), which leaves", "length_ang": 1.693, "bond_order": 0.68, "charge": -0.71, "hydrogen_bonds_accepted": 2}, {"atoms": "Si4–C5", "group": "CH₃", "length_ang": 1.864, "bond_order": 0.84, "charge": -0.91, "angle_from_the_leaving_atom": 109}, {"atoms": "Si4–C6", "group": "CH₃", "length_ang": 1.86, "bond_order": 0.85, "charge": -0.9, "angle_from_the_leaving_atom": 104}, {"atoms": "Si4–C7", "group": "CH₃", "length_ang": 1.865, "bond_order": 0.83, "charge": -0.91, "angle_from_the_leaving_atom": 108}]}, {"point": "saddle 1", "what": "Between the two ends of its descents, Si4–O10 forms, Si4–O3 breaks, H26 moves from O8 to O9, H29 moves from O9 to O11, H31 moves from O10 to O8 and H32 moves from O11 to O3.", "unstable_mode_per_cm": "346i", "that_mode_mostly_changes": ["O9–H26", "O8–H26"], "free_energy_at_25_C_kJ_per_mol": {"ωB97M-V": 144.8, "PBE0-D3(BJ)": 143.3, "r²SCAN-D4": 133.3, "LC-ωPBE-D3(BJ)": 144.9, "CCSD(T)": 160.0, "ωB97M-V in C-PCM": 150.7}, "energy_without_thermal_terms_by_ωB97M-V_kJ_per_mol": 99.1, "centre": "Si4", "centre's_charge": 1.49, "centre's_neighbours": [{"atoms": "Si4–O3", "group": "OH(C), which leaves", "length_ang": 2.063, "bond_order": 0.31, "charge": -0.57, "hydrogen_bonds_accepted": 0}, {"atoms": "Si4–C5", "group": "CH₃", "length_ang": 1.877, "bond_order": 0.86, "charge": -0.87, "angle_from_the_leaving_atom": 88}, {"atoms": "Si4–C6", "group": "CH₃", "length_ang": 1.865, "bond_order": 0.87, "charge": -0.88, "angle_from_the_leaving_atom": 95}, {"atoms": "Si4–C7", "group": "CH₃", "length_ang": 1.877, "bond_order": 0.86, "charge": -0.88, "angle_from_the_leaving_atom": 86}, {"atoms": "Si4–O10", "group": "OH₂", "length_ang": 1.982, "bond_order": 0.37, "charge": -0.72, "hydrogen_bonds_accepted": 0, "angle_from_the_leaving_atom": 171}], "other_changing_bonds": [{"atoms": "O8–H26", "length_ang": 1.118, "bond_order": 0.53}, {"atoms": "O8–H31", "length_ang": 1.474, "bond_order": 0.23}, {"atoms": "O9–H26", "length_ang": 1.347, "bond_order": 0.33}, {"atoms": "O9–H29", "length_ang": 1.57, "bond_order": 0.2}, {"atoms": "O10–H31", "length_ang": 1.054, "bond_order": 0.61}, {"atoms": "O11–H29", "length_ang": 1.029, "bond_order": 0.66}]}, {"point": "the products' complex", "molecules": "SiC₃H₁₀O + C₂H₆O + 3 H₂O", "free_energy_at_25_C_kJ_per_mol": {"ωB97M-V": 14.2, "PBE0-D3(BJ)": 9.2, "r²SCAN-D4": 9.6, "LC-ωPBE-D3(BJ)": 13.2, "CCSD(T)": 17.0, "ωB97M-V in C-PCM": 15.2}, "energy_without_thermal_terms_by_ωB97M-V_kJ_per_mol": -33.1, "centre": "Si4", "centre's_charge": 1.58, "centre's_neighbours": [{"atoms": "Si4–O3", "group": "OH(C), which leaves", "length_ang": 3.706, "bond_order": 0, "charge": -0.63, "hydrogen_bonds_accepted": 1}, {"atoms": "Si4–C5", "group": "CH₃", "length_ang": 1.864, "bond_order": 0.84, "charge": -0.91}, {"atoms": "Si4–C6", "group": "CH₃", "length_ang": 1.867, "bond_order": 0.82, "charge": -0.91}, {"atoms": "Si4–C7", "group": "CH₃", "length_ang": 1.868, "bond_order": 0.82, "charge": -0.91}, {"atoms": "Si4–O10", "group": "OH", "length_ang": 1.68, "bond_order": 0.73, "charge": -0.89, "hydrogen_bonds_accepted": 1}]}], "barrier": {"at_25_C_kJ_per_mol": {"ωB97M-V": 144.8, "PBE0-D3(BJ)": 143.3, "r²SCAN-D4": 133.3, "LC-ωPBE-D3(BJ)": 144.9, "CCSD(T)": 160.0, "ωB97M-V in C-PCM": 150.7}, "range_over_the_methods_kJ_per_mol": 26.7, "that_range_as_percent_of_ωB97M-V's_barrier": 18, "by_ωB97M-V_it_runs": "from the separate reactants to saddle 1", "its_parts_by_ωB97M-V_kJ_per_mol": {"energy_in_a_vacuum": 112.4, "the_continuum": -13.3, "zero_point_energy": -2.1, "thermal_enthalpy": -3.1, "minus_T_times_entropy": 50.8}, "the_same_rise_by_the_structures'_B3LYP-D4_kJ_per_mol": 148.3}, "rates": [{"celsius": 25, "barrier_by_ωB97M-V_kJ_per_mol": 144.8, "log10_of_the_rate_per_second_in_pure_water": {"ωB97M-V": -12.6, "PBE0-D3(BJ)": -12.3, "r²SCAN-D4": -10.6, "LC-ωPBE-D3(BJ)": -12.6, "CCSD(T)": -15.2, "ωB97M-V in C-PCM": -13.6}}, {"celsius": 80, "barrier_by_ωB97M-V_kJ_per_mol": 154.6, "log10_of_the_rate_per_second_in_pure_water": {"ωB97M-V": -10.0, "PBE0-D3(BJ)": -9.8, "r²SCAN-D4": -8.3, "LC-ωPBE-D3(BJ)": -10.0, "CCSD(T)": -12.2, "ωB97M-V in C-PCM": -10.9}}, {"celsius": 160, "barrier_by_ωB97M-V_kJ_per_mol": 169.0, "log10_of_the_rate_per_second_in_pure_water": {"ωB97M-V": -7.4, "PBE0-D3(BJ)": -7.2, "r²SCAN-D4": -6.0, "LC-ωPBE-D3(BJ)": -7.4, "CCSD(T)": -9.3, "ωB97M-V in C-PCM": -8.1}}], "net_reaction": {"about": "That bond's reaction with the neutral reagent, between separate molecules in the continuum with no explicit water, each at 1 mol/L but for water, which is pure. Against eight measured equilibria, ωB97M-V's net reactions are 28 kJ/mol (109%) too favourable for the four in which HF replaces a borate's OH, and 6 (47%) off on average for the rest.", "smiles": "CCO[Si](C)(C)C + O >> CCO + C[Si](C)(C)O", "free_energy_at_25_C_kJ_per_mol": {"ωB97M-V": -8.8, "PBE0-D3(BJ)": -9.7, "r²SCAN-D4": -9.8, "LC-ωPBE-D3(BJ)": -8.6, "CCSD(T)": -7.7, "ωB97M-V in C-PCM": -9.4}, "energy_without_thermal_terms_by_ωB97M-V_kJ_per_mol": 4.7}, "other_saddles_or_held_points": {"about": "These are the structures' own B3LYP-D4 energies, with no thermal terms, above the reactants' complex. None is on the paths above.", "list": [{"between": ["the reactants' complex", "an adduct"], "is_a_saddle": true, "energy_kJ_per_mol": 138.7, "changing_bonds_ang": ["Si–O 2.03"]}, {"between": ["an adduct", "an adduct"], "is_a_saddle": true, "energy_kJ_per_mol": 147.1, "changing_bonds_ang": ["O–H 1.13", "O–H 1.30"]}, {"between": ["the products' complex", "an adduct"], "is_a_saddle": true, "energy_kJ_per_mol": 152.0, "changing_bonds_ang": ["O–Si 1.98", "O–H 1.38", "O–H 1.09", "O–H 1.37", "O–H 1.09"]}, {"between": ["the reactants' complex", "an adduct"], "is_a_saddle": true, "energy_kJ_per_mol": 152.0, "changing_bonds_ang": ["O–H 1.15", "O–H 1.27"]}]}, "starts_in_the_search": 8655, "series": ["CC[O:2][Si:1](C)(C)C with each etchant"], "structures_ang": {"the separate cluster": ["C 1.406 -0.232 2.805", "C 0.368 0.204 1.788", "O 0.700 -0.322 0.500", "Si -0.225 -0.066 -0.876", "C -1.938 -0.764 -0.615", "C 0.677 -0.969 -2.232", "C -0.325 1.767 -1.225", "H 1.447 -1.331 2.877", "H 2.407 0.135 2.526", "H 1.155 0.169 3.799", "H -0.634 -0.153 2.089", "H 0.321 1.307 1.739", "H -2.546 -0.631 -1.526", "H -1.899 -1.842 -0.386", "H -2.458 -0.256 0.214", "H 0.754 -2.046 -2.009", "H 1.696 -0.571 -2.365", "H 0.141 -0.857 -3.189", "H 0.679 2.203 -1.358", "H -0.900 1.949 -2.149", "H -0.827 2.306 -0.405"], "the reactants' complex": ["C -1.069 -0.314 2.578", "C -0.957 -1.041 1.250", "O -0.116 -0.327 0.320", "Si 1.494 -0.752 0.012", "C 2.439 -0.806 1.618", "C 2.119 0.586 -1.118", "C 1.506 -2.421 -0.819", "O -0.915 2.371 0.140", "O -1.701 -0.084 -2.008", "O -0.645 2.467 -2.618", "O -3.504 1.393 -0.471", "H -1.739 -0.873 3.251", "H -1.486 0.696 2.440", "H -0.087 -0.224 3.066", "H -1.947 -1.137 0.778", "H -0.565 -2.061 1.396", "H 2.428 0.174 2.122", "H 3.491 -1.080 1.425", "H 2.017 -1.554 2.308", "H 1.553 0.604 -2.063", "H 2.038 1.578 -0.647", "H 3.180 0.407 -1.360", "H 2.540 -2.724 -1.055", "H 0.934 -2.397 -1.760", "H 1.069 -3.197 -0.169", "H -1.877 2.188 0.063", "H -1.110 -0.249 -1.242", "H -0.539 1.473 0.269", "H -1.329 0.737 -2.400", "H 0.292 2.413 -2.860", "H -0.647 2.545 -1.632", "H -2.983 0.774 -1.037", "H -3.885 0.836 0.224"], "saddle 1": ["C -1.876 -0.452 3.306", "C -1.148 0.421 2.303", "O -0.925 -0.295 1.071", "Si -0.482 0.559 -0.754", "C 1.002 1.359 0.071", "C -2.049 1.568 -0.830", "C -0.620 -1.171 -1.468", "O 2.389 -0.009 -2.669", "O 2.799 -1.435 -0.700", "O 0.191 1.216 -2.498", "O 1.096 -1.982 1.184", "H -1.286 -1.351 3.547", "H -2.040 0.110 4.239", "H -2.855 -0.770 2.915", "H -0.179 0.762 2.701", "H -1.741 1.309 2.045", "H 1.594 1.971 -0.621", "H 1.663 0.614 0.533", "H 0.638 2.018 0.876", "H -2.523 1.447 -1.818", "H -1.833 2.639 -0.692", "H -2.777 1.262 -0.065", "H 0.369 -1.607 -1.670", "H -1.175 -1.859 -0.815", "H -1.155 -1.107 -2.429", "H 2.582 -0.656 -1.778", "H 3.140 0.599 -2.731", "H 3.254 -2.235 -0.999", "H 1.773 -1.773 0.439", "H -0.353 0.986 -3.269", "H 1.126 0.749 -2.637", "H -0.193 -0.980 1.201", "H 1.594 -1.908 2.011"], "the products' complex": ["C 1.021 -3.283 -0.978", "C 0.686 -2.693 0.377", "O -0.596 -2.054 0.319", "Si 0.739 1.214 -0.810", "C 0.315 2.832 -1.632", "C 2.272 0.455 -1.557", "C 0.960 1.427 1.033", "O -1.189 -0.999 2.756", "O -2.837 1.108 2.206", "O -0.580 0.213 -1.098", "O -3.012 1.250 -0.515", "H 0.275 -4.038 -1.275", "H 1.051 -2.500 -1.752", "H 2.009 -3.769 -0.945", "H 1.453 -1.955 0.676", "H 0.666 -3.482 1.150", "H -0.596 3.273 -1.196", "H 0.146 2.695 -2.713", "H 1.137 3.556 -1.506", "H 3.142 1.118 -1.410", "H 2.149 0.288 -2.639", "H 2.502 -0.514 -1.085", "H 0.053 1.847 1.496", "H 1.176 0.461 1.518", "H 1.801 2.109 1.246", "H -0.362 -0.631 3.103", "H -0.817 -1.696 1.216", "H -2.454 1.952 2.490", "H -1.761 -0.209 2.573", "H -0.586 -0.658 -0.611", "H -2.146 0.850 -0.791", "H -2.922 1.185 1.220", "H -3.691 0.653 -0.865"]}, "run_times": ["search by a learned potential (OrbMol-v2) plus a model of solvation (33 atoms): 934 s on 32 vCPUs (AMD EPYC).", "convergence of saddles, with the descents to their ends, by B3LYP-D4 in C-PCM water, in PySCF, 5 runs (33 atoms): 921 to 1,745 s each on 8 vCPUs (AMD EPYC).", "relaxation of the lowest candidates by B3LYP-D4 in C-PCM water, in PySCF, 2 runs (33 atoms): 607 to 639 s each on 8 vCPUs (AMD EPYC).", "vibrations by B3LYP-D4 in C-PCM water, in PySCF, 3 runs (33 atoms): 631 to 1,018 s each on 32 vCPUs (AMD EPYC).", "search by a learned potential (OrbMol-v2) plus a model of solvation, 3 runs (12 to 21 atoms): 20 to 287 s each on 16 vCPUs (AMD EPYC, Intel Xeon).", "relaxation of the lowest candidates by B3LYP-D4 in C-PCM water, in PySCF, 5 runs (3 to 21 atoms): 17 to 229 s each on 4 vCPUs (AMD EPYC).", "vibrations by B3LYP-D4 in C-PCM water, in PySCF (21 atoms): 244 s on 16 vCPUs (AMD EPYC).", "vibrations by B3LYP-D4 in C-PCM water, in PySCF, 4 runs (3 to 15 atoms): 7 to 264 s each on 4 vCPUs (AMD EPYC, Intel Xeon).", "search by a learned potential (OrbMol-v2) plus a model of solvation, 2 runs (3 to 9 atoms): 10 to 18 s each on 4 vCPUs (AMD EPYC).", "def2-TZVPD single points in PySCF, in four functionals in SMD water, and in ωB97M-V also in C-PCM and a vacuum, 8 runs (3 to 33 atoms): 18 to 1,518 s each on 4 vCPUs (AMD EPYC, Intel Xeon)."]}